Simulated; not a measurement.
{"formula": "CaAuIn5", "space_group": "P4/mmm", "property": "optical response and colour of a metal", "method": {"name": "r²SCAN", "program": "dft", "known_error": "In our tests on 21 metals, its reflectance near 633 nm missed the measured one by 4 percentage points in the median, but by 19 to 28 in copper, TiN and AuAl₂, and in an earlier test by 38 in VN."}, "notes": ["The spectrum is that of independent particles, without local fields or spin–orbit coupling. The free electrons' damping isn't calculated, but taken as 0.1 eV. The transitions between bands are smeared by 0.1 eV, and their lifetimes, which would smooth peaks and dips, are left out.", "A reflectance is a flat surface's at normal incidence, and the colour is that of its mirror reflection in daylight. They and ε are means over polarisations. The film is free-standing and has that mean ε, and the sunlight is AM1.5G. The sphere is far smaller than the wavelength, and a value for a range is a mean over photon energy. The dip is the lowest clear local minimum from 390 to 750 nm, and its place is only rough.", "The lowest plasmon is taken as the first energy at which ε₁ rises through zero with an ε₂ under 2, or under 5 if that zero is sharp. The strongest peak of energy loss can lie far higher. Over 8 eV ε₁ often grazes zero, so the plasmon can be many eV wide, and another zero could have counted. Its energy hasn't been tested against measurement."], "values": {"unscreened_plasma_energy_of_free_electrons_eV": 6.11, "least_unscreened_plasma_energy_over_polarisations_eV": 5.57, "polarisation_of_plasmon_and_onset": "across c", "lowest_plasmon_eV": 11.44, "interband_onset_eV": null, "reflectance_percent": {"450 nm": 66, "550 nm": 72, "633 nm": 73, "650 nm": 73}, "permittivity_at_633_nm": {"ε1": -18, "ε2": 22}, "dip_in_reflectance": {"wavelength_nm": 440, "reflectance_percent": 65}, "interband_ε2": {"0.5 eV": 93, "0.75 eV": 54, "1 eV": 38, "1.25 eV": 38, "1.5 eV": 36, "2 eV": 21, "3 eV": 13, "5 eV": 2.9}, "plasmonic_quality_−ε1/ε2_at_633_nm": 0.79, "colour_CIELAB": {"L*": 88, "a*": -1, "b*": 4, "C*": 4}, "sunlight_absorbed_by_an_opaque_piece_percent": 26, "daylight_through_a_10_nm_film_percent": 20, "width_of_hyperbolic_range_eV": 0.0, "absorption_of_a_small_sphere_in_water_um2_per_um3": {"400 to 700 nm": 13, "700 to 1350 nm": 3.1}, "mean_interband_ε2_from_800_to_2500_nm": 47}, "structure": {"cell": {"a": 4.811, "c": 7.525}, "sites": [["Ca", "1a", 0, 0, 0], ["Au", "1b", 0, 0, 0.5], ["In", "1c", 0.5, 0.5, 0], ["In", "4i", 0, 0.5, 0.2914]], "relaxed_in": "r²SCAN", "starting_structure": "a calculated one from the Alexandria database"}, "ground_state": {"method": "r²SCAN", "program": "dft", "energy_above_hull_meV_per_atom": 41, "magnetic_order": "none"}, "notes_on_the_results": {"notes": ["The free electrons' plasma energy is 6.11 eV (6.4 across c and 5.6 along c). The plasmon is given for light polarised across c, where the crystal conducts best. With the transitions between bands, the lowest plasmon lies at 11.44 eV, where that polarisation's ε₁ rises through zero and ε₂, with the free electrons' part, is 0.43.", "For light polarised across c, the ε₂ of the transitions between bands is already over 1 at 0.3 eV, the lowest energy that is looked at, so no onset is given. A clear window, in which it stays under 1 just above the plasmon, is looked for only where the plasmon lies under 5 eV.", "The absorption of a small sphere of it in water has no strong, clear peak between 0.5 and 5 eV, but rises to 143 μm² per μm³ by 5 eV. The sphere's plasmon needs ε₁ near −3.5 and a small ε₂."]}, "run_times": {"this_property": ["r²SCAN single point with independent-particle optics (7 atoms, 384 k-points, 192-point k-mesh for the optics, 103 bands, k·p interpolation between the k-points): 52 s on 4 vCPUs (AMD EPYC)."]}}